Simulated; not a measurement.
{"formula": "NbCoSi", "space_group": "Pnma", "property": "Seebeck coefficient against doping and temperature", "of": {"carriers": "electrons"}, "method": {"name": "Boltzmann equation at a constant relaxation time, on r²SCAN's bands with spin–orbit coupling", "program": "The DFT code and BoltzTraP2 26.3.1", "known_error": "In our tests on six undoped semimetals at 300 K, it had the wrong sign in four, and missed the measured coefficients by 9 to 177 μV/K. In later tests with the DFT code on ScAs and WSi₂, whose bands overlap by over 1 eV, it had the right signs, and missed their small coefficients by up to 7 μV/K. Our only test on a doped crystal whose bands overlap by over 0.1 eV in r²SCAN was Cu₃SbSe₄, which is really a semiconductor, and there it missed measured coefficients by up to 340 μV/K."}, "notes": ["BoltzTraP2 interpolated the bands from 607 k-points that symmetry leaves distinct, and misses further points near the edges by about 5 meV.", "Each mass is that of one parabolic band with as many electrons and the same conductivity or Seebeck coefficient. Those are of the electrons alone, and count the undoped crystal's own among them.", "The values without an axis are for grains of all orientations side by side.", "While one sign of carrier conducts, the coefficient depends on how the relaxation time changes with energy, and not on its length. The second set of values has scattering in proportion to the density of states, which in doped crystals missed measurements by more, nearly always falling short, and sometimes had the wrong sign. Among undoped semimetals it had the measured sign in CoSi, NbP, NbAs, TaAs and ScAs, but on r²SCAN's bands not in Fe₂VAl.", "Doping only moves the Fermi level in the static crystal's bands, which is crude at 10²¹ per cm³. Phonon drag and polarons are left out, and whether the crystal can be so doped or so heated isn't calculated."], "caution": "Some of these results are doubtful; see the notes after them.", "structure": {"cell": {"a": 6.214, "b": 3.638, "c": 6.998}, "sites": [["Nb", "4c", 0.0192, 0.25, 0.1805], ["Co", "4c", 0.14, 0.25, 0.5634], ["Si", "4c", 0.276, 0.25, 0.8835]], "relaxed_in": "r²SCAN", "starting_structure": "a calculated one from the Materials Project"}, "values": {"net_doping_per_cm3": [1e+18, 1e+19, 1e+20, 1e+21], "seebeck_coefficient_microvolt_per_K": {"300 K": [9, 9, 9, -2], "600 K": [2, 2, 2, -10], "900 K": [-2, -2, -3, -13]}, "seebeck_coefficient_with_scattering_by_density_of_states_microvolt_per_K": {"300 K": [-13, -13, -13, -20], "600 K": [-24, -24, -23, -14], "900 K": [-20, -20, -19, -11]}, "seebeck_coefficient_by_axis_microvolt_per_K": {"a": {"300 K": [26, 27, 27, 15], "600 K": [19, 19, 17, -4], "900 K": [1, 1, 0, -16]}, "b": {"300 K": [1, 1, 1, -7], "600 K": [-7, -8, -8, -16], "900 K": [-7, -7, -8, -16]}, "c": {"300 K": [10, 10, 9, -4], "600 K": [5, 5, 4, -5], "900 K": [3, 3, 2, -5]}}, "conductivity_over_relaxation_time_1e18_per_ohm_m_s": {"300 K": [51, 51, 51, 48], "600 K": [53, 53, 53, 53], "900 K": [56, 56, 56, 57]}, "conductivity_over_relaxation_time_by_axis_1e18_per_ohm_m_s": {"a": {"300 K": [33, 33, 32, 27], "600 K": [34, 34, 34, 32], "900 K": [37, 37, 37, 37]}, "b": {"300 K": [69, 69, 68, 69], "600 K": [70, 70, 70, 73], "900 K": [75, 75, 75, 77]}, "c": {"300 K": [51, 51, 51, 50], "600 K": [54, 54, 54, 53], "900 K": [56, 56, 56, 57]}}, "undoped_seebeck_coefficient_microvolt_per_K": {"300 K": 9, "600 K": 3, "900 K": -2}, "undoped_seebeck_coefficient_with_scattering_by_density_of_states_microvolt_per_K": {"300 K": -13, "600 K": -24, "900 K": -20}, "undoped_seebeck_coefficient_by_axis_microvolt_per_K": {"a": {"300 K": 26, "600 K": 19, "900 K": 1}, "b": {"300 K": 1, "600 K": -7, "900 K": -7}, "c": {"300 K": 10, "600 K": 5, "900 K": 3}}, "undoped_conductivity_over_relaxation_time_1e18_per_ohm_m_s": {"300 K": 51, "600 K": 53, "900 K": 56}, "undoped_conductivity_over_relaxation_time_by_axis_1e18_per_ohm_m_s": {"a": {"300 K": 33, "600 K": 34, "900 K": 37}, "b": {"300 K": 69, "600 K": 70, "900 K": 75}, "c": {"300 K": 51, "600 K": 54, "900 K": 56}}, "undoped_carriers_of_each_sign_per_cm3": {"300 K": 7.5e+20, "600 K": 9.7e+20, "900 K": 1.4e+21}, "fermi_level_above_the_conduction_band_bottom_eV": {"300 K": [0.22, 0.22, 0.22, 0.27], "600 K": [0.22, 0.23, 0.23, 0.28], "900 K": [0.23, 0.23, 0.24, 0.28]}, "conductivity_mass_in_electron_masses": {"300 K": [0.72, 0.72, 0.73, 0.87], "600 K": [0.88, 0.88, 0.89, 1.0], "900 K": [1.2, 1.2, 1.2, 1.3]}, "seebeck_mass_in_electron_masses": {"300 K": [1.3, 1.3, 1.3, 1.3], "600 K": [1.4, 1.4, 1.4, 1.4], "900 K": [1.5, 1.5, 1.5, 1.6]}, "highest_power_factor_over_relaxation_time_1e10_W_per_m_K2_s": {"300 K": 0.023, "600 K": 0.49, "900 K": 0.89}, "doping_at_that_power_factor_per_cm3": {"300 K": 1e+21, "600 K": 1e+21, "900 K": 1e+21}, "seebeck_coefficient_at_that_power_factor_microvolt_per_K": {"300 K": -2, "600 K": -10, "900 K": -13}, "overlap_of_these_bands_eV": 0.33}, "ground_state": {"method": "r²SCAN", "program": "dft", "energy_above_hull_meV_per_atom": 0, "magnetic_order": "none"}, "notes_on_the_results": {"notes": ["The undoped crystal's own electrons and holes change the coefficient by 10 μV/K or more up to 10²¹ per cm³ at 300 K, up to 10²¹ at 600 K and up to 10²¹ at 900 K, and the second set's often at heavier doping and lower temperature too. Those values, of which some even have their sign reversed, hang on the overlap, and on giving electrons and holes the same relaxation time.", "The bands have an overlap of 0.33 eV, against an overlap of 0.37 eV without spin–orbit coupling. A narrow gap or an overlap can change much with the method, and these results with it.", "Within 0.3 eV of their bottom, the conduction bands have minima at a point near k = (0.28, 0, 0.42) (4 valleys). Here k is in the reciprocal axes of the conventional cell. Valleys with a barrier of under 15 meV between them count as one.", "If the real crystal has a gap, even HSE06 may leave it too narrow or closed, since the structure was relaxed without one, which can move the bonds that set it.", "The undoped values hang on the overlap, and the coefficient above all on the assumption that electrons and holes have the same relaxation time. At 300 and 600 K the two sets disagree even in its sign, so the bands alone don't settle it.", "The highest power factor is sought among the dopings of 10¹⁷ to 10²¹ per cm³ that give the coefficient the carriers' own sign, and leave the Fermi level within 0.5 eV of the overlap. At 300, 600 and 900 K it is still rising at one of those limits. At 300, 600 and 900 K its coefficient is under 100 μV/K in size, so the carriers' own conduction of heat would leave a poor thermoelectric."]}, "run_times": {"this_property": ["r²SCAN+SOC single point with band energies, 4 runs (12 atoms, 320 k-points): from 26 s (bands at 54 k-points) to 64 s (bands at 259 k-points) on 16 vCPUs (AMD EPYC), summing to 3.0 min.", "BoltzTraP2, band interpolation and Boltzmann transport (12 atoms, 17 bands, 607 irreducible k-points): 36 s on 4 vCPUs (Intel Xeon).", "BoltzTraP2, band interpolation and search for valleys (12 atoms, 17 bands, 607 irreducible k-points): 26 s on 4 vCPUs (Intel Xeon).", "Together these used 51 vCPU-minutes."]}}